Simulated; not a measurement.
{"formula": "Sr2TaVO6", "space_group": "I4/m", "property": "magnetic ground state among collinear orders", "method": {"name": "r²SCAN+U (U = 1 eV on V)", "program": "dft", "known_error": "On oxides and halides with a U in our tests, it told rightly whether a magnet has a net moment or is an antiferromagnet in 158 of 184, missed measured ordered moments by 0.3 μB on average, and gave an order to 10 of 11 that really have none. Its competing phases and elements may have used any of our builds. Put on one zero, their energies agreed within 0.13 meV per atom in nine of ten, but about one magnetic run in fifty ended in another state."}, "notes": ["The moments are spins alone, and a site's is that within a sphere whose radius is about 0.4 of its atom's shortest bond.", "The values with spin–orbit coupling rest on a further run, with no atom moved and the spins started along c. All the others leave it out.", "In our tests on oxides, the gap in r²SCAN with a U missed measured ones by 0.5 eV on average, and was about as often too wide as too narrow.", "With a U, an order of the d orbitals can distort a crystal far more than it really does."], "caution": "Some of these results are doubtful; see the notes after them.", "structure": {"cell": {"a": 5.548, "c": 8.092}, "sites": [["Sr", "4d", 0, 0.5, 0.25], ["Ta", "2a", 0, 0, 0], ["V", "2b", 0, 0, 0.5], ["O", "4e", 0, 0, 0.2447], ["O", "8h", 0.2141, 0.2861, 0]], "relaxed_in": "r²SCAN+U (U = 1 eV on V)", "starting_structure": "a calculated one from the Materials Project"}, "values": {"magnetic_order": "antiferromagnetic", "kind_of_order_is_decided_in_this_method": true, "net_moment_μB_per_formula_unit": 0.0, "site_moments_μB": {"V": [1.47, -1.47]}, "with_spin_orbit": {"sizes_of_spin_moments_μB": {"V": 1.47}}, "without_it_on_the_same_k_points": {"sizes_of_spin_moments_μB": {"V": 1.47}}, "list_of_orders": [{"order": "the ground state's order (spins opposed in 2/3 of the V–V pairs at 5.59 Å, half at 5.61 Å and all at 5.65 Å)", "energy_meV_per_magnetic_atom": -16.3}, {"order": "spins opposed in 2/3 of the V–V pairs at 5.59 Å, none at 5.61 Å and all at 5.65 Å", "energy_meV_per_magnetic_atom": -13.5}, {"order": "spins opposed in 2/3 of the V–V pairs at 5.59 Å, half at 5.61 Å and none at 5.65 Å", "energy_meV_per_magnetic_atom": -12.7}, {"order": "spins opposed in none of the V–V pairs at 5.59 Å, all at 5.61 Å and all at 5.65 Å", "energy_meV_per_magnetic_atom": -10.1}, {"order": "parallel spins", "energy_meV_per_magnetic_atom": 0}]}, "ground_state": {"method": "r²SCAN+U", "program": "dft", "energy_above_hull_meV_per_atom": 0}, "notes_on_the_results": {"notes": ["By their coarse meshes of k-points, the list's energies can be several meV off.", "The crystal's relaxation began in space group I4/mmm with 10 atoms in the primitive cell, and didn't keep that symmetry.", "Spins are parallel out to 5.55 Å, and opposed in all of the V–V pairs at 5.64 Å and in none at 7.85 Å. The spins form alternating (001) layers, 4.0 Å apart. In the usual tetragonal axes of the undistorted crystal, they are (110) layers.", "This is the lowest state found from seven collinear starts. The list's distances and energies, per V, are from rougher runs with fewer k-points, on the structure to which parallel spins first relaxed. With the two compared states relaxed and with the full k-points, this state lies 32 meV per V below parallel spins. The list leaves out further states, from −9.3 up.", "Parallel spins gain 10.4 meV per V by a distortion that changes the crystal's symmetry, to which an opposed order led, and the comparison allows for that.", "The electrons with a U may settle in several states, and this is the lowest that a search found in this cell. The orbitals with a U have less symmetry than the starting structure, and the atoms were free to follow."]}}